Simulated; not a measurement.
{"formula": "PuRuGaH2", "space_group": "Cmcm", "property": "orbital make-up of the electronic states", "method": {"name": "r²SCAN, with Löwdin's projections of the states", "program": "our DFT code", "known_error": "In our tests on 61 crystals, our DFT code and VASP agreed within 0.05 eV on a centre and 1 point on a share nine times in ten, but another choice of orbitals often changes a share by 10 to 60% of itself, and typically moves a centre by 0.1 eV, or by 0.3 for an early metal's d and 0.7 for a metal's p."}, "notes": ["Our DFT code projects the states on free atoms' orbitals, made orthogonal by Löwdin's method, and our own script averages over energy, so counts and shares are approximate.", "A shell's centre is the mean energy of the middle 80% of its filled states, over all its element's atoms, and its marks are the means around their 10% and 90% points. Its count includes its share of the bonds, so a formally empty shell has one too.", "Energies are from the Fermi level, and states are counted down to −12 eV, or −17 for Pu 6d, Ga 4s and Ga 4p. A shell may have gaps between its marks, so its centre is a mean and needn't be a level. Weight in a distant band can pull a mark far out, and the centre too.", "In reality the 5f states of Pu are much changed by spin–orbit coupling and by correlation, which are left out, so their figures are only a rough guide.", "Densities of states are of both spins, and are converged to about 5%, except beside narrow peaks and in dips. Those at the Fermi level are averaged over about 0.1 eV, so beside a steep edge they take in its tail.", "The rest of the states lies in shells that aren't named, such as most elements' outer s, or in no orbital, as between the atoms. Most metals' empty p shells aren't projected on, so their neighbours' counts and shares take in part of that weight.", "The d shell of Pu is wide enough to take in part of the neighbours' states, so its weight in the filled states and at the Fermi level can be too high.", "The remaining notes are on the crystal's structure and ground state.", "A partly filled 5f shell has several states in r²SCAN, and a calculation can end in one that is up to 0.1 eV per atom above the lowest, with another gap and another ranking of the magnetic orders. In our tests, r²SCAN's volumes for metals with moments on plutonium ran from 6% too small to 10% too large.", "The ground state's moments on plutonium are the spins alone, without the orbital moments that spin–orbit coupling brings. The real moments on plutonium, and their order, may be quite different, and in many such metals they vanish.", "DFT can miss strong correlation in the 5f bands of plutonium, so the real states at the Fermi level may be quite different.", "r²SCAN can give a metal moments that are too large, or that the real one lacks, and can choose the wrong order."], "values": {"filled_shells": {"Pu 6d": {"electrons_per_atom": 2.4, "centre_eV": -4.1, "lower_mark_eV": -7.1, "upper_mark_eV": -0.9}, "Pu 5f": {"electrons_per_atom": 5.3, "centre_eV": -1.24, "lower_mark_eV": -2.3, "upper_mark_eV": -0.5}, "Ru 4d": {"electrons_per_atom": 7.3, "centre_eV": -2.41, "lower_mark_eV": -5.4, "upper_mark_eV": -0.7}, "Ga 4s": {"electrons_per_atom": 1.0, "centre_eV": -6.68, "lower_mark_eV": -8.2, "upper_mark_eV": -3.6}, "Ga 4p": {"electrons_per_atom": 1.8, "centre_eV": -2.7, "lower_mark_eV": -5.9, "upper_mark_eV": -0.7}, "H 1s": {"electrons_per_atom": 1.0, "centre_eV": -5.7, "lower_mark_eV": -7.5, "upper_mark_eV": -3.9}}, "states_at_the_fermi_level_per_eV_per_atom": 0.51, "mean_states_per_eV_per_atom_in_ranges_from_the_fermi_level": {"−1.5 to 0 eV": 0.87, "−0.3 to 0 eV": 0.36, "0 to 0.3 eV": 0.84, "0 to 1.5 eV": 0.58}, "shares_at_the_fermi_level_percent": {"Pu 5f": 50, "Ru 4d": 22, "Pu 6d": 12, "Ga 4p": 11, "Ga 4s": 1, "H 1s": 1, "the rest": 3}, "states_at_the_fermi_level_per_eV_per_atom_of_its_element": {"Pu 6d": 0.29, "Pu 5f": 1.28, "Ru 4d": 0.56, "Ga 4s": 0.029, "Ga 4p": 0.28, "H 1s": 0.012}}, "structure": {"cell": {"a": 3.878, "b": 10.697, "c": 6.007}, "sites": [["Pu", "4c", 0, 0.3032, 0.25], ["Ru", "4a", 0, 0, 0], ["Ga", "4c", 0, 0.579, 0.25], ["H", "8f", 0, 0.1608, 0.5472]], "relaxed_in": "r²SCAN", "starting_structure": "a calculated one from the Alexandria database"}, "ground_state": {"method": "r²SCAN", "program": "our DFT code", "energy_above_hull_meV_per_atom": 0, "magnetic_order": "antiferromagnetic"}, "notes_on_the_results": {"notes": ["Within 1.5 eV of the Fermi level the density of states, per eV and atom and averaged over about 0.1 eV, is highest (1.24) at −1.25 eV. Within 1.5 eV of the Fermi level it is lowest (0.32) at −0.20 eV.", "The remaining notes are on the crystal's structure and ground state.", "Against the structure on which the magnetic orders were first compared, the lowest one's relaxation shifts atoms by up to 0.08 Å."]}, "run_times": {"this_property": ["Our DFT code, r²SCAN single point with density of states (20 atoms, 216 k-points, 1,122-point k-mesh for the density of states, spin-polarised): 55 s on 16 vCPUs (Intel Xeon)."]}}